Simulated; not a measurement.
{"material": "amorphous Hf₀.₆Si₀.₄O₁.₄₅N₀.₃₆ on GaN", "family": "amorphous insulators on GaN and silicon carbide", "design": {"channel": "GaN", "host": "Hf", "guest": "Si", "share": 0.4, "nitrogen": 0.2}, "what": "one cell of amorphous Hf₀.₆Si₀.₄O₁.₄₅N₀.₃₆", "formula": "Hf23N14O55Si15", "method": "Quenched from the melt with the learned potential PET-MAD, which also gave the vibrations, and relaxed with its cell in r²SCAN (our DFT code). The gap with vibrations is from one snapshot, so its difference from the gap at rest is noisy. A gap is at Γ. It passes over one filled level for every 20 anions, and up to as many empty ones that are spread over fewer than ten atoms. The optical permittivity is from r²SCAN in VASP.", "check_against_measurements": {"summary": "Barriers for holes were compared with 18 photoemission values from three groups, mostly of simple oxides on GaN. A change of insulator within one group's values was 0.63 eV off, against 1.03 eV for predicting no change, but among the metal oxides alone it was hardly better than predicting no change. Barriers for electrons failed the same check (1.6 eV off, no better than no change), and oxynitrides, the interface's own dipole and the other properties are unchecked.", "properties": {"barrier for holes": {"bar": "missed, with an error in a change of 0.63 eV, where 0.5 was allowed and predicting no change gives 1.03", "least_change_taken_as_resolved": "0.65 eV"}}, "failed": {"barrier for electrons": "an error in a change of 1.63 eV, against a bar of 0.50 and 1.60 for predicting no change"}}, "known_limit": "Against 12 measured cases on GaN and SiC, ten of this method's conduction edges were within about 0.8 eV, as often high as low. MgO's was about 3 eV too low, and that of an oxide of Al and Ti 1.5 eV too high. So a change in the barrier for electrons between insulators was no better than predicting none.", "caveats": ["By our own rule, a cell is partly crystallised if its cations' strongest Bragg peak is over half a perfect crystal's. Glassy ones have 0.15 to 0.4 of it, and some lie between.", "The hybrid's gaps of these glasses can miss those of real films by about 2 eV either way. Silica's is 9.9 eV against a measured 8.9 (Afanas'ev and Stesmans, 2000), and MgO's barriers on GaN are 2.3 eV for holes and 0.1 for electrons, against a measured 1.2 and 2.8 (Supardan and colleagues, 2019)."], "quench_ps": 14.1, "partly_crystallised": false, "density_g_cm3": 6.428, "optical_permittivity_zz": 3.578, "gap_ev": {"r2scan": 4.059, "hse06": 5.012, "dielectric_dependent_pbe0": 6.022, "dielectric_dependent_pbe0_with_vibrations": 5.594}, "cations": {"Hf": {"anions_around": 5.783, "median_bond_angstrom": 2.109}, "Si": {"anions_around": 4.067, "median_bond_angstrom": 1.643}}, "largest_force_left_ev_angstrom": 0.039, "structure_from_learned_potential": {"lattice_angstrom": [[11.33, 0.0, 0.0], [0.0, 11.33, 0.0], [0.0, 0.0, 11.33]], "sites_fractional": [["O", 0.5451, 0.2077, 0.501], ["Si", 0.5455, 0.1893, 0.3593], ["O", 0.9117, 0.5784, 0.2193], ["O", 0.0456, 0.6667, 0.6753], ["Hf", 0.4089, 0.9285, 0.4512], ["Hf", 0.9875, 0.3619, 0.7891], ["Hf", 0.4897, 0.4832, 0.3299], ["Hf", 0.2825, 0.0886, 0.2456], ["Hf", 0.1603, 0.6255, 0.2425], ["Hf", 0.9698, 0.8906, 0.7493], ["N", 0.8226, 0.7338, 0.4321], ["O", 0.3554, 0.4877, 0.7584], ["O", 0.7323, 0.4653, 0.1637], ["O", 0.8441, 0.3192, 0.9081], ["O", 0.8147, 0.5629, 0.9858], ["O", 0.6491, 0.76, 0.8142], ["O", 0.4671, 0.7137, 0.034], ["Hf", 0.8775, 0.6452, 0.5756], ["O", 0.841, 0.8162, 0.6445], ["O", 0.487, 0.8457, 0.2329], ["O", 0.5047, 0.2462, 0.7216], ["O", 0.7046, 0.6012, 0.623], ["O", 0.8963, 0.1141, 0.1478], ["Hf", 0.4222, 0.0762, 0.7401], ["O", 0.2432, 0.9771, 0.3832], ["N", 0.4544, 0.0744, 0.3186], ["O", 0.9317, 0.5005, 0.484], ["O", 0.1919, 0.3506, 0.1137], ["O", 0.9272, 0.7407, 0.8565], ["N", 0.9245, 0.272, 0.6444], ["O", 0.0559, 0.2152, 0.88], ["O", 0.5304, 0.7562, 0.6102], ["Si", 0.3195, 0.4219, 0.0911], ["Si", 0.6075, 0.2505, 0.6227], ["Si", 0.626, 0.1137, 0.9999], ["O", 0.5217, 0.6154, 0.2302], ["O", 0.5933, 0.9274, 0.4507], ["N", 0.8804, 0.0448, 0.5091], ["O", 0.7552, 0.7198, 0.1585], ["Si", 0.6264, 0.5088, 0.546], ["O", 0.3212, 0.1644, 0.6234], ["Hf", 0.7321, 0.6097, 0.825], ["O", 0.1118, 0.4507, 0.3256], ["O", 0.678, 0.4838, 0.4109], ["N", 0.1468, 0.3934, 0.652], ["O", 0.6063, 0.017, 0.0987], ["O", 0.6529, 0.2437, 0.0532], ["Si", 0.5454, 0.8211, 0.7392], ["Hf", 0.4422, 0.6098, 0.8975], ["N", 0.901, 0.2925, 0.3667], ["Si", 0.002, 0.0091, 0.143], ["Hf", 0.1719, 0.0721, 0.9381], ["Hf", 0.0816, 0.0092, 0.4736], ["N", 0.3265, 0.4611, 0.2416], ["O", 0.0617, 0.7318, 0.3278], ["Hf", 0.2554, 0.8469, 0.7463], ["Si", 0.8592, 0.1336, 0.6369], ["O", 0.4246, 0.7727, 0.8034], ["Hf", 0.7643, 0.8914, 0.4941], ["O", 0.3268, 0.1184, 0.0685], ["O", 0.4217, 0.3303, 0.0455], ["Si", 0.4252, 0.6802, 0.5449], ["Si", 0.7991, 0.5913, 0.1251], ["O", 0.1038, 0.1712, 0.5027], ["N", 0.3073, 0.5304, 0.9949], ["O", 0.317, 0.9839, 0.8479], ["Si", 0.3893, 0.2083, 0.9764], ["Hf", 0.311, 0.3101, 0.7118], ["O", 0.3894, 0.7582, 0.4312], ["O", 0.6759, 0.1371, 0.3198], ["Hf", 0.2019, 0.5577, 0.7054], ["O", 0.9636, 0.8738, 0.1486], ["N", 0.2965, 0.2162, 0.8612], ["O", 0.2316, 0.2384, 0.3118], ["Hf", 0.8584, 0.1243, 0.3269], ["Hf", 0.6096, 0.9647, 0.2604], ["Si", 0.4431, 0.7227, 0.1742], ["Hf", 0.8934, 0.7709, 0.2677], ["Hf", 0.0273, 0.3274, 0.5117], ["Hf", 0.8413, 0.4535, 0.3401], ["O", 0.7841, 0.9308, 0.3094], ["O", 0.3041, 0.7128, 0.2076], ["N", 0.483, 0.5451, 0.5081], ["O", 0.2996, 0.6844, 0.621], ["Hf", 0.7057, 0.3962, 0.9948], ["O", 0.1472, 0.0362, 0.1276], ["N", 0.5999, 0.5082, 0.8937], ["Si", 0.1788, 0.5977, 0.96], ["N", 0.9031, 0.0539, 0.757], ["N", 0.8803, 0.5257, 0.7512], ["O", 0.5595, 0.961, 0.7277], ["O", 0.3544, 0.9376, 0.6194], ["Hf", 0.8889, 0.1344, 0.9209], ["O", 0.7159, 0.1623, 0.6463], ["O", 0.7268, 0.0737, 0.9131], ["O", 0.5241, 0.3151, 0.2993], ["O", 0.6462, 0.3866, 0.6155], ["Si", 0.2066, 0.3676, 0.2596], ["O", 0.9992, 0.0189, 0.9877], ["O", 0.1077, 0.636, 0.0765], ["Si", 0.9822, 0.6198, 0.8047], ["O", 0.5033, 0.1353, 0.9241], ["O", 0.1017, 0.9027, 0.6211], ["O", 0.0148, 0.0262, 0.3068], ["O", 0.2284, 0.6916, 0.8556], ["O", 0.1218, 0.9151, 0.8456], ["N", 0.086, 0.5249, 0.8632]]}, "structure_after_r2scan": {"lattice_angstrom": [[11.412, 0.347, -0.179], [0.347, 11.25, -0.171], [-0.179, -0.171, 11.288]], "sites_fractional": [["O", 0.54, 0.2266, 0.4986], ["Si", 0.5424, 0.1925, 0.3583], ["O", 0.9068, 0.5836, 0.2155], ["O", 0.0375, 0.6678, 0.6755], ["Hf", 0.4127, 0.9239, 0.4478], ["Hf", 0.9902, 0.3625, 0.7972], ["Hf", 0.4899, 0.4831, 0.3271], ["Hf", 0.2803, 0.0939, 0.2472], ["Hf", 0.1653, 0.6381, 0.2409], ["Hf", 0.9751, 0.8888, 0.7505], ["N", 0.8267, 0.737, 0.4313], ["O", 0.3537, 0.4853, 0.7542], ["O", 0.7289, 0.4736, 0.1672], ["O", 0.8414, 0.3234, 0.9075], ["O", 0.7999, 0.5648, 0.9864], ["O", 0.653, 0.7476, 0.8157], ["O", 0.4645, 0.7168, 0.0349], ["Hf", 0.8717, 0.6469, 0.5777], ["O", 0.8378, 0.8228, 0.6475], ["O", 0.4817, 0.8483, 0.2415], ["O", 0.5116, 0.2382, 0.727], ["O", 0.7043, 0.5965, 0.6182], ["O", 0.8944, 0.1145, 0.1431], ["Hf", 0.4229, 0.0717, 0.7419], ["O", 0.2486, 0.9796, 0.3774], ["N", 0.4545, 0.0786, 0.3173], ["O", 0.9322, 0.4974, 0.4886], ["O", 0.1912, 0.3602, 0.1107], ["O", 0.9445, 0.7527, 0.8653], ["N", 0.928, 0.272, 0.6485], ["O", 0.0547, 0.2146, 0.8905], ["O", 0.5255, 0.7504, 0.6097], ["Si", 0.3179, 0.4239, 0.0938], ["Si", 0.606, 0.2505, 0.6258], ["Si", 0.6307, 0.1083, 0.0012], ["O", 0.5194, 0.6132, 0.2298], ["O", 0.5956, 0.9265, 0.4525], ["N", 0.8905, 0.0453, 0.5061], ["O", 0.7433, 0.7308, 0.1618], ["Si", 0.6276, 0.5001, 0.545], ["O", 0.3338, 0.1642, 0.6157], ["Hf", 0.7203, 0.5872, 0.8172], ["O", 0.1083, 0.4722, 0.3173], ["O", 0.6814, 0.4705, 0.4128], ["N", 0.1457, 0.3918, 0.6525], ["O", 0.6153, 0.0146, 0.1012], ["O", 0.6591, 0.2406, 0.0525], ["Si", 0.5456, 0.812, 0.7419], ["Hf", 0.4352, 0.6077, 0.8985], ["N", 0.906, 0.2925, 0.3614], ["Si", 0.0033, 0.0042, 0.1398], ["Hf", 0.1712, 0.0702, 0.9404], ["Hf", 0.085, 0.9979, 0.4687], ["N", 0.3222, 0.4682, 0.2453], ["O", 0.0633, 0.7461, 0.3304], ["Hf", 0.2587, 0.8481, 0.74], ["Si", 0.8652, 0.135, 0.6359], ["O", 0.4273, 0.7681, 0.8026], ["Hf", 0.7691, 0.8995, 0.4959], ["O", 0.3189, 0.1193, 0.067], ["O", 0.4191, 0.3233, 0.0534], ["Si", 0.4209, 0.6763, 0.5444], ["Si", 0.7887, 0.5986, 0.1262], ["O", 0.1075, 0.1595, 0.5052], ["N", 0.3106, 0.5311, 0.9973], ["O", 0.3179, 0.9849, 0.8441], ["Si", 0.3854, 0.2037, 0.9789], ["Hf", 0.3132, 0.3094, 0.7112], ["O", 0.384, 0.7534, 0.4296], ["O", 0.674, 0.1341, 0.3265], ["Hf", 0.1979, 0.5596, 0.7009], ["O", 0.9598, 0.8714, 0.1416], ["N", 0.2983, 0.2166, 0.8571], ["O", 0.2241, 0.2492, 0.3124], ["Hf", 0.8562, 0.1255, 0.3228], ["Hf", 0.6094, 0.9605, 0.2601], ["Si", 0.4407, 0.726, 0.1751], ["Hf", 0.8931, 0.7766, 0.2644], ["Hf", 0.0273, 0.3194, 0.5174], ["Hf", 0.8457, 0.4575, 0.3383], ["O", 0.7862, 0.933, 0.3107], ["O", 0.303, 0.7224, 0.2032], ["N", 0.4832, 0.5389, 0.5069], ["O", 0.2966, 0.6814, 0.6178], ["Hf", 0.702, 0.3947, 0.0003], ["O", 0.1475, 0.0326, 0.13], ["N", 0.5916, 0.4973, 0.8922], ["Si", 0.1815, 0.603, 0.9588], ["N", 0.9073, 0.0575, 0.7585], ["N", 0.8838, 0.5302, 0.7567], ["O", 0.5605, 0.9514, 0.7337], ["O", 0.3554, 0.934, 0.6159], ["Hf", 0.885, 0.1363, 0.9248], ["O", 0.7201, 0.1595, 0.6355], ["O", 0.7309, 0.0658, 0.9134], ["O", 0.5217, 0.3137, 0.288], ["O", 0.6457, 0.3868, 0.6298], ["Si", 0.2027, 0.3797, 0.258], ["O", 0.0025, 0.0155, 0.9848], ["O", 0.1093, 0.6455, 0.0742], ["Si", 0.9822, 0.6251, 0.8089], ["O", 0.5021, 0.1266, 0.9311], ["O", 0.1049, 0.8958, 0.6195], ["O", 0.0132, 0.0212, 0.302], ["O", 0.2337, 0.69, 0.8539], ["O", 0.1289, 0.9152, 0.8439], ["N", 0.0925, 0.5273, 0.861]]}, "run_times": ["r²SCAN and HSE06 on the channel's crystal in our DFT code (4 atoms): 11 s on 16 vCPUs (Intel Xeon).", "melt, quench and vibrations of the glass with PET-MAD, 6 runs (107 atoms): 1,753 to 2,466 s each on 4 vCPUs (AMD EPYC).", "r²SCAN relaxation of the glass in our DFT code, 6 runs (107 atoms): 233 to 1,098 s each on 16 vCPUs (Intel Xeon).", "levels of the glass in our DFT code, once with HSE06 and twice with dielectric-dependent PBE0, 6 runs (107 atoms): 593 to 858 s each on 16 vCPUs (Intel Xeon).", "melt and quench of the insulator on the channel with PET-MAD, 10 runs (289 atoms): 1,065 to 2,572 s each on 16 vCPUs (AMD EPYC).", "r²SCAN relaxation of the stack in our DFT code, 10 runs (379 atoms): 471 to 1,973 s each on 16 vCPUs (AMD EPYC, Intel Xeon)."]}